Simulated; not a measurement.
{"formula": "Sr8MgAu2", "space_group": "C2/m", "property": "relaxed structure and formation energy", "method": {"name": "r²SCAN", "program": "dft", "known_error": "On alloys and other crystals with few anions or none in our tests, it missed measured formation enthalpies by 0.05 eV per atom and volumes by 1.5% on average. Its competing phases and elements may have used any of our builds. Put on one zero, their energies agreed within 0.13 meV per atom in nine of ten, but about one magnetic run in fifty ended in another state."}, "notes": ["A learned potential took the relaxation's first steps, and DFT finished it. No distortion of lower symmetry was looked for, except any that an order of spins or orbitals brings, so the crystal may be unstable against one.", "The values with spin–orbit coupling rest on a further run, with no atom moved. All the others leave it out.", "The hull is built from a list of measured and predicted phases of these elements, in the same method. Most of those were relaxed by a learned potential and then loosely by DFT, which in a few left the potential's cell as it was.", "In our tests the cohesive energies of 22 transition metals missed by 0.4 eV per atom on average, and a compound carries its elements' errors in proportion.", "The states at the Fermi level are averaged over about 0.1 eV.", "A label such as Sr1 counts that element's sites, in the structure's order.", "The formation energy is relative to fcc Sr (ferromagnetic in r²SCAN, unlike the real metal; the moments lower that metal by about 8 meV per Sr atom), hcp Mg and fcc Au.", "Our list of phases has no other structure of this formula, so none was compared."], "caution": "Some of these results are doubtful; see the notes after them.", "values": {"formation_energy_eV_per_atom": -0.283, "energy_above_hull_meV_per_atom": 59, "cohesive_energy_eV_per_atom": 2.37, "band_gap_eV": 0.0, "states_at_fermi_level_per_eV_per_atom": 0.86, "unenhanced_sommerfeld_coefficient_mJ_per_K2_per_mol_of_atoms": 2.03, "density_g_per_cm3": 4.09, "volume_Å3_per_atom": 41.33, "magnetic_order": "none", "formation_energy_with_spin_orbit_eV_per_atom": -0.288, "band_gap_with_spin_orbit_eV": 0.0, "states_at_fermi_level_with_spin_orbit_per_eV_per_atom": 0.88, "dimensions_of_bonding": 3, "is_polar": false, "nearest_neighbours_Å": {"Sr–Au": 3.28, "Sr–Mg": 3.63}, "neighbours": {"Sr1": "2 Au at 3.31 Å, 1 Mg at 3.63 Å and 8 Sr at 3.95 to 4.18 Å", "Sr2": "2 Au at 3.35 Å (108° apart), 1 Mg at 3.75 Å and 6 Sr at 3.90 to 4.18 Å", "Sr3": "2 Au at 3.28 and 3.36 Å (109° apart), 7 Sr at 3.83 to 4.13 Å and 2 Mg at 4.10 and 4.25 Å", "Mg": "12 Sr at 3.63 to 4.25 Å [cuboctahedron]", "Au": "8 Sr at 3.28 to 3.36 Å [square antiprism]"}, "lowest_mixture_of_other_formulas": [{"formula": "Sr5Au2", "space_group": "C2/c", "share_of_atoms": 0.636, "formation_energy_eV_per_atom": -0.513, "structure_is_by_analogy": true}, {"formula": "Sr", "share_of_atoms": 0.227}, {"formula": "SrMg2", "space_group": "P6_3/mmc", "share_of_atoms": 0.136, "formation_energy_eV_per_atom": -0.111, "structure_is_from": "the Materials Project"}], "energy_above_that_mixture_meV_per_atom": 59}, "structure": {"cell": {"a": 10.125, "b": 14.625, "c": 6.315, "beta": 103.47}, "sites": [["Sr", "4g", 0, 0.2483, 0], ["Sr", "4i", 0.3789, 0, 0.2043], ["Sr", "8j", 0.1944, 0.133, 0.5877], ["Mg", "2a", 0, 0, 0], ["Au", "4h", 0, 0.3151, 0.5]], "relaxed_in": "r²SCAN", "before_relaxation": {"source": "a calculated one from the Alexandria database", "space_group": "C2/m", "cell": {"a": 10.064, "b": 14.798, "c": 6.341, "beta": 104.12}, "sites": [["Sr", "4g", 0, 0.2449, 0], ["Sr", "4i", 0.3799, 0, 0.1995], ["Sr", "8j", 0.197, 0.1313, 0.5856], ["Mg", "2a", 0, 0, 0], ["Au", "4h", 0, 0.3135, 0.5]]}}, "notes_on_the_results": {"notes": ["In a separate calculation of its elastic constants at 0 K, a strain lowered the structure's energy, so it came out mechanically unstable. These values are for it undistorted.", "No moments survive from a start with parallel spins. The first, coarse run had moments, which died in the relaxation."]}, "run_times": {"relaxation_and_ground_state": ["The learned potential PET-MAD, first guess at the structure, which DFT may not use (11 atoms): 11 s on 4 vCPUs (AMD EPYC).", "r²SCAN single point, 2 runs (11 atoms): 15 s (80 k-points, light settings) and 37 s (24 k-points, spin-polarised) on 4 vCPUs (AMD EPYC).", "r²SCAN single point (11 atoms, 80 k-points, spin-polarised, light settings): 15 s on 16 vCPUs (AMD EPYC).", "r²SCAN relaxation, 3 runs (11 atoms): from 19 s (200 k-points, 3 steps) to 71 s (96 k-points, spin-polarised, 7 steps) on 16 vCPUs (AMD EPYC), summing to 2.6 min.", "r²SCAN single point with band energies (11 atoms, 120 k-points, bands at 180 k-points): 20 s on 16 vCPUs (AMD EPYC).", "r²SCAN single point with density of states (11 atoms, 45 k-points, 360-point k-mesh for the density of states): 16 s on 16 vCPUs (AMD EPYC).", "r²SCAN+SOC single point with density of states (11 atoms, 45 k-points, 360-point k-mesh for the density of states): 47 s on 16 vCPUs (AMD EPYC).", "Together these used 72 vCPU-minutes."]}}